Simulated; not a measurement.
{"formula": "MnCoGe", "space_group": "P3m1", "property": "magnetic moments under pressure", "method": {"name": "r²SCAN, from cells of slightly less and more volume with the shape and atoms relaxed, at 0 K", "program": "dft", "known_error": "In our tests of r²SCAN on three strongly magnetic metals, the net moment's fall with pressure was within 12% of the measured one in two of them, but three times too small in YFe₂, and in 29 crystals whose d ln m/d ln V was 1 or more, another meta-GGA found no magnetic order in half, and typically differed by a factor of two in the rest."}, "notes": ["r²SCAN can give V, Cr or Mn moments that are too large, or that the real metal lacks, and may then make it far too soft. In one test, on ten metals in which a third or more of the atoms were of those elements and had at least 1 μB, three bulk moduli were 24 to 43% below the measured ones, and the rest within 18%.", "The remaining notes are on the crystal's structure and ground state.", "r²SCAN puts the magnetic metals Cr, Fe and Co too low in energy beside many of their compounds, so one that has been made can seem unstable, most of all where that element is among its competing phases.", "r²SCAN can give a metal moments that are too large, or that the real one lacks, and can choose the wrong order.", "r²SCAN's large moments on Mn made several metals' volumes over 5% too large in our tests."], "caution": "The crystal's structure or ground state is in some doubt; see the notes after the results.", "structure": {"cell": {"a": 4.05, "c": 5.414}, "sites": [["Mn", "1a", 0, 0, 0], ["Mn", "1a", 0, 0, 0.4982], ["Co", "1b", "1/3", "2/3", 0.2178], ["Co", "1c", "2/3", "1/3", 0.7159], ["Ge", "1b", "1/3", "2/3", 0.7556], ["Ge", "1c", "2/3", "1/3", 0.26]], "relaxed_in": "r²SCAN", "starting_structure": "a calculated one from the Materials Project"}, "values": {"log_moment_slope_with_log_volume": 0.98, "hydrostatic_bulk_modulus_GPa": 125}, "ground_state": {"method": "r²SCAN", "program": "dft", "energy_above_hull_meV_per_atom": 66, "magnetic_order": "antiferromagnetic", "kind_of_order_is_decided_in_this_method": false}, "notes_on_the_results": {"notes": ["With 2% less and more volume (steps of 0.02 in ln V), and the shape and atoms relaxed, in the same magnetic order, the pressure changes by +2.60 and −2.38 GPa, which is a bulk modulus of 125 GPa. Each 1% of volume changes a by 0.21% and c by 0.57%.", "The integral of the spin density's size, which is 1.65 μB per atom, changes by −2.05% when squeezed and by +1.88% when stretched, so d ln m/d ln V is 0.98.", "The remaining notes are on the crystal's structure and ground state.", "The crystal's structure is within 0.1 Å of space group P6_3mc.", "The crystal's relaxation began in space group P6_3/mmc with 6 atoms in the primitive cell, and didn't keep that symmetry.", "The crystal lies 66 meV per atom above another structure of this formula, one built by analogy with a form of MnRhGe, in space group Ima2.", "Another structure of this formula, one from the Materials Project in space group Pnma, lies 45 meV per atom below the crystal.", "The magnetic order is undecided, since the lowest states are too close to rank with confidence.", "Against the structure on which the magnetic orders were first compared, the lowest one's relaxation strains the crystal by up to 1.4% and shifts atoms by up to 0.14 Å."]}, "run_times": {"this_property": ["r²SCAN relaxation in a fixed cell, 5 runs (12 atoms, 576 k-points, spin-polarised): from 29 s (2 steps) to 88 s (5 steps) on 16 vCPUs (AMD EPYC), summing to 5.4 min."]}}